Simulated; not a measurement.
{"formula": "Ba7P3N", "space_group": "Cmcm", "property": "a calculation that gave no result", "of": {"calculation": "the spins' linear response", "settings": {"transition": "Curie", "functional": "r2SCAN"}}, "method": {"name": "the spins' linear response, for the crystal as relaxed in r²SCAN+rVV10", "program": "dft"}, "caution": "The crystal's structure or ground state is in some doubt; see the notes after the results.", "structure": {"cell": {"a": 14.922, "b": 9.489, "c": 10.712}, "sites": [["Ba", "4c", 0, 0.4188, 0.25], ["Ba", "8g", 0.13, 0.0193, 0.25], ["Ba", "16h", 0.1295, 0.3058, 0.5421], ["P", "4a", 0, 0, 0], ["P", "8g", 0.2049, 0.3255, 0.25], ["N", "4b", 0, 0.5, 0]], "relaxed_in": "r²SCAN+rVV10", "starting_structure": "a calculated one from the Alexandria database"}, "ground_state": {"method": "r²SCAN+rVV10", "program": "dft", "energy_above_hull_meV_per_atom": 40, "magnetic_order": "ferromagnetic", "kind_of_order_is_decided_in_this_method": false}, "notes_on_the_results": {"notes": ["The calculation in r²SCAN gave no ordering temperature. The response couldn't be completed, as happens where a moment dies on the finer mesh or the state is unstable, so there are no values.", "The remaining notes are on the crystal's structure and ground state.", "The magnetic order is undecided, since a rougher run with opposed spins, which are slight within the atomic spheres, ended near or below parallel spins and wasn't followed up. DFT often gives a metal weak moments that the real one lacks, so this one's may not be real."]}, "run_times": {"this_calculation": ["r²SCAN single point (22 atoms, 3×3×3 k-mesh, spin-polarised, light settings): 10 s on 16 vCPUs (AMD EPYC).", "r²SCAN single point with exchange couplings, stopped by an error (22 atoms, 180 k-points, spin-polarised): 6.1 min on 32 vCPUs (AMD EPYC).", "Together these used 3.3 vCPU-hours."]}}